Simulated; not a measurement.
{"formula": "CdSnSbP", "space_group": "Cc", "property": "electronic permittivity and Born charges", "method": {"name": "HSE06 perturbation theory, with the ions held, on the structure from r²SCAN+rVV10", "program": "dft", "known_error": "In our tests of HSE06 on 19 crystals without moments, the electronic permittivity was typically 2% from the measured one, and at worst 35% too low."}, "notes": ["The structure's stability wasn't tested in HSE06.", "The values leave out spin–orbit coupling."], "caution": "Some of these results are doubtful; see the notes after them.", "values": {"electronic_permittivity": null, "refractive_index": null, "principal_refractive_indices": null, "birefringence": null, "reflectance_below_the_gap": null, "electronic_polarisability_Å3_per_formula_unit": null, "electronic_permittivity_tensor": null, "born_charges_e": null}, "structure": {"cell": {"a": 8.801, "b": 8.81, "c": 7.432, "beta": 125.24}, "sites": [["Cd", "4a", 0, 0.1485, 0], ["Sn", "4a", 0.0355, 0.3877, 0.5012], ["Sb", "4a", 0.1457, 0.121, 0.7504], ["P", "4a", 0.1446, 0.3806, 0.251]], "relaxed_in": "r²SCAN+rVV10", "starting_structure": "a calculated one from the Open Quantum Materials Database"}, "ground_state": {"method": "r²SCAN+rVV10", "program": "dft", "energy_above_hull_meV_per_atom": 20, "magnetic_order": "none"}, "notes_on_the_results": {"notes": ["The numbers that follow are only as calculated, and are too unsure to count as results. The response to a field didn't converge with the k-points of our usual mesh, and no finer one was run.", "Electronic permittivity ε∞, with the ions held: 10.92 along b, and from 10.74 to 11.57 in the plane of a and c, with a mean of 11.08. Well below the gap and above the vibrations, the mean gives a refractive index of 3.328, and the birefringence is 0.125.", "Born charges in e, as means over directions: Cd +2.14 (principal values +1.93, +2.20 and +2.29), Sn +2.26, Sb −1.61 (principal values −2.08, −1.70 and −1.05), P −2.79 (principal values −3.06, −2.74 and −2.57).", "Where the gap without exact exchange is narrow or closed, as it is here, HSE06's electronic permittivity can be far off.", "The remaining notes are on the crystal's structure and ground state.", "In r²SCAN+rVV10, a gap as narrow as this crystal's is often half the real one, or less."]}, "run_times": {"this_property": ["HSE06 single point (8 atoms, 32 k-points): 22 s on 16 vCPUs (AMD EPYC).", "HSE06 DFPT permittivity and Born charges with their ground state (8 atoms, 32 k-points): 16 min on 16 vCPUs (AMD EPYC).", "Together these used 4.4 vCPU-hours."]}}